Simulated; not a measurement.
{"formula": "Ba2AgSe3", "space_group": "Cmcm", "property": "plasma frequency and Fermi velocity", "method": {"name": "r²SCAN+rVV10", "program": "The DFT code and BoltzTraP2 26.3.1", "known_error": "In our tests on 28 metals, its plasma frequencies missed the measured ones by 13% in the median and were mostly too high, most of all in the magnets Fe and FeSn, at 1.7 and 2.6 times the measured."}, "notes": ["BoltzTraP2 interpolated the bands from 114 irreducible k-points. The sums over the Fermi surface are at 300 K, without spin–orbit coupling. The plasma frequency is Drude's, unscreened. All electrons are taken to have one mean free path λ, which isn't calculated. Correlations that make electrons heavier are left out."], "structure": {"cell": {"a": 4.541, "b": 13.227, "c": 12.352}, "sites": [["Ag", "4c", 0, 0.4639, 0.25], ["Ba", "4a", 0, 0, 0], ["Ba", "4c", 0, 0.7456, 0.25], ["Se", "4c", 0, 0.0634, 0.25], ["Se", "8f", 0, 0.3386, 0.0824]], "relaxed_in": "r²SCAN+rVV10", "starting_structure": "a calculated one from the Alexandria database"}, "values": {"plasma_frequency_eV": 1.49, "rms_fermi_velocity_1e5_m_per_s": 2.1, "resistivity_times_mean_free_path_1e-16_ohm_m2": 48.2, "lowest_plasma_frequency_eV": 1.05, "highest_plasma_frequency_eV": 2.06, "resistivity_times_mean_free_path_along_best_axis_1e-16_ohm_m2": 25.7, "resistivity_times_mean_free_path_along_worst_axis_1e-16_ohm_m2": 93.4}, "ground_state": {"method": "r²SCAN+rVV10", "program": "dft", "energy_above_hull_meV_per_atom": 119, "magnetic_order": "none"}, "notes_on_the_results": {"notes": ["The plasma frequency is 2.06 eV along a, 1.14 along b and 1.05 along c, with a root mean square of 1.49. On their own k-mesh, these sums have 0.59 states per eV and atom at the Fermi level.", "The resistivity times λ is 25.7 × 10⁻¹⁶ Ω m² along a, 79.0 along b and 93.4 along c, with a harmonic mean of 48.2."]}, "run_times": {"this_property": ["r²SCAN+rVV10 single point with band energies, 3 runs (12 atoms, 162 k-points): from 14 s (bands at 50 k-points) to 62 s (bands at 320 k-points) on 16 vCPUs (Intel Xeon), summing to 96 s.", "BoltzTraP2, band interpolation and Boltzmann transport, 2 runs (12 atoms, 7 bands): 3 s (50 irreducible k-points) and 3 s (114 irreducible k-points) on 4 vCPUs (AMD EPYC).", "Together these used 26 vCPU-minutes."]}}